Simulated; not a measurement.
{"material": "an amorphous solid of 12.0% As, 33.0% Ge, 55.0% Se by atoms", "nominal_atomic_percent": {"As": 12.0, "Ge": 33.0, "Se": 55.0}, "how_its_cells_were_made": "A learned potential (a NEP) cooled 6 melts of about 100 atoms (starting temperature 1200 K) at 0.7 K/ps, under 0.3 GPa, and another, PET-MAD, annealed them. VASP, in r²SCAN+rVV10 without spin, then relaxed each glass's atoms and volume at 0 K. The melts were cooled under a load, which was chosen to bring six trial glasses near their measured densities. So fast a quench leaves more disorder than a real glass has, and the composition may really crystallise or unmix.", "cell": "Number 5 of 6. One cell's values scatter about the glass's.", "atoms_in_the_cell": {"As": 12, "Ge": 33, "Se": 55}, "structure": {"method": "A learned potential's quench, last relaxed in r²SCAN+rVV10 by our DFT code.", "cubic_cell_side_angstrom": 14.129, "positions_angstrom": {"As": [[12.44, 13.55, 0.13], [12.07, 3.81, 7.03], [12.9, 7.2, 11.54], [8.68, 3.75, 13.39], [11.84, 5.03, 11.77], [0.89, 8.5, 8.8], [0.15, 6.3, 9.67], [10.92, 5.79, 8.11], [10.03, 4.51, 10.05], [5.03, 10.46, 12.98], [2.44, 6.11, 2.71], [1.7, 13.33, 0.47]], "Ge": [[14.11, 4.36, 12.95], [2.86, 1.04, 8.79], [7.51, 7.22, 1.24], [6.32, 9.03, 7.62], [5.05, 0.79, 2.13], [10.93, 7.42, 2.61], [2.1, 2.88, 3.54], [6.5, 6.04, 8.53], [3.15, 9.78, 0.39], [11.05, 10.34, 0.0], [5.55, 3.05, 10.52], [9.54, 8.81, 5.43], [10.07, 12.44, 11.38], [10.69, 5.26, 0.02], [5.64, 0.36, 12.39], [6.24, 12.91, 8.31], [1.94, 8.44, 3.38], [3.52, 13.81, 5.2], [2.77, 7.93, 11.71], [13.39, 0.28, 8.1], [9.17, 5.25, 6.45], [2.27, 1.32, 12.68], [13.38, 8.99, 4.67], [12.44, 11.13, 7.61], [8.17, 2.44, 1.29], [11.08, 8.66, 10.49], [6.9, 12.26, 5.88], [10.1, 13.71, 6.8], [0.74, 13.47, 2.79], [8.69, 9.76, 13.3], [5.26, 4.47, 2.14], [11.44, 1.67, 0.46], [10.79, 2.53, 8.74]], "Se": [[6.05, 5.44, 0.19], [1.21, 11.07, 13.93], [7.26, 4.11, 7.38], [8.04, 7.84, 8.79], [8.9, 1.34, 7.8], [3.72, 9.83, 2.71], [1.2, 4.91, 4.38], [8.92, 13.06, 4.85], [2.77, 13.91, 10.75], [3.72, 2.04, 5.08], [0.16, 1.65, 3.12], [6.9, 3.11, 3.22], [10.26, 11.81, 8.3], [1.37, 8.63, 5.69], [2.33, 5.88, 10.6], [10.07, 1.54, 2.39], [1.5, 12.63, 4.9], [9.48, 5.58, 2.22], [4.49, 2.66, 12.6], [12.4, 11.08, 5.24], [14.07, 9.35, 2.44], [3.26, 3.19, 1.46], [12.22, 0.33, 6.02], [8.14, 10.9, 11.29], [5.37, 10.71, 8.91], [2.18, 7.67, 13.99], [7.2, 1.43, 10.7], [12.02, 7.03, 4.77], [10.53, 3.72, 5.22], [10.16, 12.73, 14.08], [9.81, 9.45, 2.95], [8.12, 6.79, 5.03], [0.33, 2.34, 11.71], [12.57, 12.85, 2.44], [1.37, 9.67, 10.83], [0.11, 12.26, 8.64], [0.95, 1.86, 7.64], [4.73, 7.27, 7.47], [4.03, 13.05, 0.72], [4.6, 6.02, 3.79], [6.07, 5.35, 10.75], [4.14, 3.01, 8.6], [8.52, 7.37, 13.05], [3.77, 13.26, 7.53], [12.57, 3.73, 0.86], [10.09, 1.96, 12.65], [6.97, 9.85, 5.44], [11.92, 10.68, 11.71], [12.22, 7.21, 0.64], [5.1, 8.36, 11.75], [5.34, 12.77, 4.05], [12.61, 8.87, 8.36], [6.99, 0.45, 0.55], [6.71, 10.19, 0.56], [12.0, 0.85, 9.91]]}}, "density": {"method": "The volume that VASP's r²SCAN+rVV10 gave after the learned potential's quench.", "known_error": "It was about 4% under the measured density in 32 chalcogenide glasses and films.", "g_per_cm3": 4.5}, "thermal_conductivity": {"method": "Calculated by the harmonic theory of Allen and Feldman, in r²SCAN+rVV10 without spin, by our plane-wave PAW DFT code. That relaxed the cell's atoms again at its volume, to 0.003 eV/Å, and found its force constants by perturbation theory, at 300 eV and Γ. They were interpolated to 4×4×4 wavevectors, with the long-ranged forces of the Born charges. A mode's diffusivity sums its couplings to the others by the heat flux, and we gave that sum's delta function a Gaussian's standard deviation of 0.43 meV, which is four spacings of the lower half of the modes. The modes have Bose–Einstein statistics, and the structure is frozen at every temperature. Anharmonicity, the long free paths of sound waves, any electrons' heat and a film's interfaces are left out.", "known_error": "It usually reads low, and it failed its check on changes. For about 35 chalcogenide glasses and films at room temperature, it gave a median of about 0.75 of the measured value, and 0.6 to 1.15 for eight in ten. Most bulk selenides read about 0.7, as did Ge₂Sb₂Te₅, the best-measured film, while one laboratory's films and two Te-rich glasses mostly read high. It followed the changes among bulk Ge–Ga–Se glasses, but among like tellurides it did worse than assuming none. Other temperatures are unchecked, and many such glasses soften or crystallise below 600 K.", "cautions": ["Some of these results are doubtful; see the notes after them."], "at_300_k_w_per_m_k": 0.178, "along_x_y_and_z_at_300_k_w_per_m_k": [0.181, 0.201, 0.153], "by_temperature_w_per_m_k": {"100 K": 0.158, "150 K": 0.169, "200 K": 0.174, "250 K": 0.177, "300 K": 0.178, "400 K": 0.18, "500 K": 0.181, "600 K": 0.181}, "notes_on_the_results": {"cautions": ["In this cell, some interpolated modes away from Γ are imaginary, and are left out."]}}, "dielectric_response": {"method": "Perturbation theory in r²SCAN+rVV10 by our DFT code, on one shifted k-point, with the ions' part from the harmonic modes at Γ. One soft mode can dominate that part in a cell.", "known_error": "These weren't checked against measurements, and defect levels in a quenched cell's gap can inflate them. In 99 chalcogenide cells the electronic constant was a median 6% above that of a method in VASP, and the static one 9%. In this cell, the program warned that the k-points may be too few for this response.", "electronic_dielectric_constant": 8.35, "static_dielectric_constant": 13.2, "mean_born_charges_e": {"As": 0.43, "Ge": 2.3, "Se": -1.47}}, "run_times": ["r²SCAN+rVV10 relaxation, perturbation theory with a field and Allen–Feldman sums in our DFT code (100 atoms): 1,018 s on 16 vCPUs (AMD EPYC)."]}